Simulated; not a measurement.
{"film": "amorphous Ga₂O₃", "gas": "H₂O", "bond": "Ga–O", "reaction": "Ga–O + H₂O → Ga–OH + H–O", "method": "Plane-wave PAW DFT in VASP 6.6.1, at Γ, in fixed periodic cells with one molecule and no spin. The learned potential PET-MAD, with D3(BJ), proposed paths from each bond's roomiest sides, chose the bonds that DFT repeats, and chose the optimiser's steps. r²SCAN+rVV10 converged every minimum and saddle on its own forces at 400 eV, and relaxed down both sides of each saddle. Vibrations, and the energies that an outcome or a doubt quotes, are also at those settings. The other energies are single points at those structures, at 600 eV and with harder PAW datasets for most non-metals, in r²SCAN+rVV10, r²SCAN, rev-vdW-DF2 and PBE0-D3(BJ), of which the last three may prefer other structures. The top and the products were also tried as a triplet and with opposed spins, in r²SCAN+rVV10.", "cells": "The film is modelled by 6 periodic cells, with no surface, which were chosen from 8 for a low energy and a wide gap. First the learned potential PET-MAD-S 1.6 quenched them from the melt at a median of about 50 K/ps, with springs to keep hot anions from pairing. r²SCAN, in an earlier build of our DFT code, then aged each by keeping whichever of over 100 local disturbances lowered it, and r²SCAN+rVV10 relaxed it to zero stress. This record uses 3 of them, with their atoms relaxed again in VASP.", "atoms_in_a_cell": {"Ga": 42, "O": 63}, "check_against_measurements": "These reactions missed our check against the literature, which is thin, and covers only H₂O and H₂ at Si–O, Ge–O, Si–Si and Si–N. With zero-point energies, r²SCAN+rVV10's lowest energies of reaction were 0.5 to 1.6 eV under four measured enthalpies, in silica, a sodium silicate and amorphous silicon, with one sign right. That mean error of 1.1 eV, or 530% of their size, misses both our first mark of 35% and the looser 0.3 eV that replaced it. Looking afterwards, we found each measured value between our lowest and typical ones, so these quickly made cells' most strained bonds are probably weaker than those that such measurements see. Only two of three measured orders were right, as H₂ came out harder to free from silicon than from its nitride. Two barriers met their mark of 25% on average, which says little: H₂'s release from silicon was 36% too high, and SiO₂'s typical barrier for H₂O matched a value that a model only extrapolates from the growth of cracks.", "known_errors": "In 14 such reactions of small molecules, all four functionals put the top too low against CCSD(T), by 0.16 to 0.23 eV on average (12 to 18%). So their agreement doesn't bound the error, and a rate may be 10³ to 10⁴ times too high at 25 °C, though tunnelling would raise the true one. Their energies of reaction were 0.03 to 0.05 eV off (4 to 8%). At 26 bonds in films, none of them a sulphide or selenide, our second DFT code agreed in r²SCAN+rVV10 to about 0.01 eV (1 to 2%). So did a 2×2×2 mesh, but for In₂O₃ and silicon's Si–Si, where it was 0.05 to 0.08 eV higher (3 to 13%). The search can miss the molecule's lowest pose near a bond, which leaves a barrier too low. The rest is by the learned potential. In a cell twice as wide, tops moved by 0.05 eV on average (3%) and products by 0.08 eV (13%), mostly down. The choice of random bonds leaves a typical value unsure by about 0.2 eV (11% of a top, and 27% of an energy of reaction), and a lowest value depends on these cells' few most strained bonds. The search is less sure in a film with a metal. In three of six such cases, twice the effort found a top or products 0.3 to 0.4 eV lower (about half the lowest values' mean size). It moved medians by up to 0.4 eV (45% of their mean size) for H₂O, and by up to 1.9 eV (160%) for HBr in Al₂O₃, so a large molecule's typical values in a dense film mean little.", "definitions": "The molecule H–Y splits across one of the film's bonds M–X, to give M–Y and X–H. Here M is Ga, X is O, and Y is the molecule's O. At a metal, Y usually ends among several cations, of which M is only one and needn't be the nearest, so a film's different bonds can give much the same products. Energies over the free gas include the strain of making room in a cell of fixed volume, which a surface would spare, and which can outweigh the bonds' own energies in a dense film or for a large molecule. The molecule reacts alone, inside the film. A second molecule, a surface, a charge or a radical can lower the barrier greatly. Other reactions, as where H goes to an atom that isn't bonded to M, weren't searched, and may be easier or end lower. These products too may lie lower once they have moved further apart. The top is the path's highest saddle, and the barrier counts from the lowest minimum found before it, which is usually the intact molecule near the bond or bound to M. Its way through the film to that minimum isn't included, and may be the slower step. The potential also proposed other forms of the molecule and of the products near the path's two ends, and the ways between those and the path weren't followed. The energy of reaction is that of the products' lowest form found. Where the film relaxed lower once the gas was taken away, energies count from that. Rates are for one bond, by harmonic transition-state theory, with no tunnelling or back reaction. Only the molecule, M, X and X's own H vibrate, none more softly than 60 cm⁻¹. A prefactor goes with the barrier as given, and so holds the zero-point term. The rate at 1 bar is the rate once there times the chance that a molecule is there, in equilibrium with an ideal gas, and free energies have each gas at 1 bar. The film needn't last at these temperatures.", "search": "The cells have 575 such bonds. The potential searched 24 at random, and 24 more whose tops or products were their cell's lowest in a quicker look at the rest. At the random ones it found a saddle at 11, products that didn't last at 5, the molecule falling apart once it was put there at 4, other bonds reacting too or instead at 3 and no path at 1. Those counts aren't DFT's. At each bond with a barrier the potential then tried eight more poses of the intact molecule, and any in which the film had moved far or settled was passed over. DFT relaxed the lowest if it looked likely to add at least 0.08 eV and a tenth to the barrier, beyond any lasting change of the film at the path's start. ", "summary_eV": {"the lowest top over the free gas": {"note": "Of the 6 bonds studied, the molecule falls apart from a start with the bond already open at 1. The lowest start from which it falls apart lies about 0.7 eV under the free gas, in r²SCAN+rVV10."}, "the barrier at the bond with the lowest top": {"note": "Of the 6 bonds studied, the molecule falls apart from a start with the bond already open at 1."}, "the lowest energy of reaction": {"r²SCAN+rVV10": -1.34, "r²SCAN": -1.05, "rev-vdW-DF2": -1.1, "PBE0-D3(BJ)": -1.13, "note": "M and X stay bonded."}, "a typical top over the free gas": {"r²SCAN+rVV10": 1.29, "r²SCAN": 1.57, "rev-vdW-DF2": 1.54, "PBE0-D3(BJ)": 1.46, "note": "It's over 3 bonds. The potential found a path of this reaction's own at only 15 of 24 random bonds. M and X stay bonded at 3 of them."}, "a typical barrier": {"note": "None is given at a metal, where it would mostly measure dragging a bound molecule from another cation to a crowded bond."}, "a typical energy of reaction": {"r²SCAN+rVV10": -0.34, "r²SCAN": -0.05, "rev-vdW-DF2": -0.08, "PBE0-D3(BJ)": -0.15, "note": "It's over 3 bonds. The potential found a path of this reaction's own at only 15 of 24 random bonds. M and X stay bonded at 3 of them."}}, "methods_agree_on": {"the sign of the lowest energy of reaction": true, "the sign of a typical energy of reaction": true, "the order of the bonds' tops": true, "the order of their energies of reaction": true}, "bonds": [{"cell": 1, "atoms_M_and_X": [12, 58], "chosen_for": "a low top", "outcome": "The path has one saddle. With the rest of the film held, the reacting atoms have no unstable vibration at the top, so their softest stands in for it, and any rate is rougher. With the final settings and zero-point energies next to no barrier is left, so it has no rate.", "over_the_free_gas_and_the_bare_film_eV": {"before the top": {"r²SCAN+rVV10": -0.65, "r²SCAN": -0.39, "rev-vdW-DF2": -0.41, "PBE0-D3(BJ)": -0.58}, "top": {"r²SCAN+rVV10": -0.65, "r²SCAN": -0.39, "rev-vdW-DF2": -0.42, "PBE0-D3(BJ)": -0.57}, "products": {"r²SCAN+rVV10": -0.7, "r²SCAN": -0.43, "rev-vdW-DF2": -0.48, "PBE0-D3(BJ)": -0.6}}, "barrier_eV": {"r²SCAN+rVV10": 0.0, "r²SCAN": 0.0, "rev-vdW-DF2": -0.01, "PBE0-D3(BJ)": 0.01}, "r²SCAN+rVV10": {"zero-point_energies_to_add_eV": {"before the top": 0.05, "top": 0.03, "products": 0.1}, "bare_film": {"M's_neighbours_Å": "O 1.89, O 1.91, O 1.95, O 2.01, O 2.06", "X's_neighbours_Å": "Ga 1.84, Ga 1.89, Ga 2.00", "angles_at_X_from_M_degrees": [103, 118], "distances_Å": {"M–X": 1.89}, "Bader_charges": {"M": 1.95, "X": -1.25}, "gap_at_Γ_eV": {"r²SCAN+rVV10": 2.6, "PBE0-D3(BJ)": 4.58}}, "before the top": {"distances_Å": {"M–X": 3.25, "M–Y": 1.89, "Y–H": 1.1, "X–H": 1.32}, "Bader_charges": {"M": 1.96, "X": -1.26, "Y": -1.31, "H": 0.66}, "Y's_neighbours_Å": "H 1.03, H 1.10, Ga 1.89", "other_bonds_changed": {"parted": {"Ga–O": 1}}, "gap_at_Γ_eV": {"r²SCAN+rVV10": 2.6, "PBE0-D3(BJ)": 4.59}}, "top": {"distances_Å": {"M–X": 3.24, "M–Y": 1.88, "Y–H": 1.19, "X–H": 1.19}, "Bader_charges": {"M": 1.96, "X": -1.26, "Y": -1.3, "H": 0.65}, "gap_at_Γ_eV": {"r²SCAN+rVV10": 2.62, "PBE0-D3(BJ)": 4.62}}, "products": {"distances_Å": {"M–X": 3.26, "M–Y": 1.89, "Y–H": 1.43, "X–H": 1.05}, "Bader_charges": {"M": 1.96, "X": -1.29, "Y": -1.31, "H": 0.66}, "Y's_neighbours_Å": "H 1.00, Ga 1.89", "other_bonds_changed": {"parted": {"Ga–O": 1}}, "gap_at_Γ_eV": {"r²SCAN+rVV10": 2.62, "PBE0-D3(BJ)": 4.63}}, "atoms_about_M_at_the_top_Å": "Ga(M) 0.00 0.00 0.00; O(Y) -0.73 0.22 1.71; O 0.23 -0.35 -1.86; O 1.81 -0.37 0.65; O -0.08 -1.97 0.13; O -0.45 1.87 -0.60; H -0.22 0.86 2.32; H(H) -1.81 0.69 1.55; Ga 1.77 -2.18 -0.19; O(X) -2.80 1.19 1.10; Ga -2.19 2.58 0.03; Ga -3.70 0.15 -0.12; O 0.42 1.29 3.67; O -1.19 3.49 1.35; Ga -0.09 -0.32 4.41; O -4.22 1.59 -1.08", "rates": {"25 °C": {"free_energy_of_reaction_eV": -0.14}, "400 °C": {"free_energy_of_reaction_eV": 0.52}, "900 °C": {"free_energy_of_reaction_eV": 1.37}}}}, {"cell": 1, "atoms_M_and_X": [14, 69], "chosen_for": "low products", "outcome": "The path has one saddle. The barrier counts from another minimum of the molecule's, which lies 0.32 eV under the path's start. The molecule rests on another atom than M, and the barrier includes its move from there, where it may split more easily. The products' lowest form is 0.32 eV under the path's own end. M and X stay bonded in the products.", "over_the_free_gas_and_the_bare_film_eV": {"before the top": {"r²SCAN+rVV10": -1.02, "r²SCAN": -0.76, "rev-vdW-DF2": -0.81, "PBE0-D3(BJ)": -0.93}, "top": {"r²SCAN+rVV10": -0.4, "r²SCAN": -0.14, "rev-vdW-DF2": -0.19, "PBE0-D3(BJ)": -0.23}, "products": {"r²SCAN+rVV10": -1.34, "r²SCAN": -1.05, "rev-vdW-DF2": -1.1, "PBE0-D3(BJ)": -1.13}}, "barrier_eV": {"r²SCAN+rVV10": 0.62, "r²SCAN": 0.62, "rev-vdW-DF2": 0.62, "PBE0-D3(BJ)": 0.69}, "r²SCAN+rVV10": {"zero-point_energies_to_add_eV": {"before the top": 0.08, "top": -0.02, "products": 0.11}, "top's_imaginary_wavenumber_with_the_rest_of_the_film_held_per_cm": 719, "bare_film": {"M's_neighbours_Å": "O 1.79, O 1.85, O 1.89, O 1.91", "X's_neighbours_Å": "Ga 1.79, Ga 1.81", "angles_at_X_from_M_degrees": [103], "distances_Å": {"M–X": 1.79}, "Bader_charges": {"M": 1.9, "X": -1.23}, "gap_at_Γ_eV": {"r²SCAN+rVV10": 2.6, "PBE0-D3(BJ)": 4.58}}, "before the top": {"distances_Å": {"M–X": 1.83, "M–Y": 3.29, "Y–H": 1.08, "X–H": 1.41}, "Bader_charges": {"M": 1.91, "X": -1.25, "Y": -1.31, "H": 0.65}, "Y's_neighbours_Å": "H 0.99, H 1.08, Ga 1.93", "other_bonds_changed": {"made": {"Ga–O(Y)": 1}, "parted": {"Ga–O": 1}}, "gap_at_Γ_eV": {"r²SCAN+rVV10": 2.57, "PBE0-D3(BJ)": 4.56}}, "top": {"distances_Å": {"M–X": 1.98, "M–Y": 2.08, "Y–H": 1.19, "X–H": 1.25}, "Bader_charges": {"M": 1.99, "X": -1.26, "Y": -1.27, "H": 0.61}, "other_bonds_changed": {"made": {"Ga(M)–O": 1}, "parted": {"Ga–O": 1}}, "gap_at_Γ_eV": {"r²SCAN+rVV10": 2.48, "PBE0-D3(BJ)": 4.46}}, "products": {"distances_Å": {"M–X": 1.99, "M–Y": 1.93, "Y–H": 3.57, "X–H": 0.98}, "Bader_charges": {"M": 1.99, "X": -1.27, "Y": -1.29, "H": 0.64}, "Y's_neighbours_Å": "H 0.97, Ga 1.93, Ga 2.00", "other_bonds_changed": {"made": {"Ga–O(Y)": 1, "Ga–O": 1}, "parted": {"Ga–O": 1}}, "gap_at_Γ_eV": {"r²SCAN+rVV10": 2.44, "PBE0-D3(BJ)": 4.43}}, "atoms_about_M_at_the_top_Å": "Ga(M) 0.00 0.00 0.00; O -0.39 1.78 -0.57; O(X) 0.38 -1.20 -1.53; O -1.94 -0.43 0.09; O 0.41 0.90 1.73; H(H) 1.48 -0.72 -1.20; O(Y) 2.03 0.06 -0.48; O -0.01 -1.78 1.12; H 2.66 -0.42 0.08; Ga 0.03 -2.72 -0.55; Ga -0.30 2.75 1.09; Ga -1.93 -1.74 1.48; O 1.32 -3.97 -1.03; O 3.61 -1.99 -2.34; O 4.13 1.73 -1.70", "rates": {"25 °C": {"log10_prefactor_per_s": 14.8, "log10_rate_once_there_per_s": 4.4, "log10_rate_at_1_bar_per_s": 4.4, "its_range_over_the_methods": [3.1, 4.4], "free_energy_of_reaction_eV": -0.79}, "400 °C": {"log10_prefactor_per_s": 14.4, "log10_rate_once_there_per_s": 9.7, "log10_rate_at_1_bar_per_s": 8.3, "its_range_over_the_methods": [6.4, 8.3], "free_energy_of_reaction_eV": -0.17}, "900 °C": {"log10_prefactor_per_s": 14.3, "log10_rate_once_there_per_s": 11.7, "log10_rate_at_1_bar_per_s": 7.2, "its_range_over_the_methods": [6.0, 7.2], "free_energy_of_reaction_eV": 0.6}}}}, {"cell": 2, "atoms_M_and_X": [22, 49], "chosen_for": "being typical", "outcome": "The path has one saddle. The molecule rests on another atom than M, and the barrier includes its move from there, where it may split more easily. The products' lowest form is 0.79 eV under the path's own end. M and X stay bonded in the products.", "over_the_free_gas_and_the_bare_film_eV": {"before the top": {"r²SCAN+rVV10": -0.87, "r²SCAN": -0.58, "rev-vdW-DF2": -0.66, "PBE0-D3(BJ)": -0.72}, "top": {"r²SCAN+rVV10": 0.99, "r²SCAN": 1.27, "rev-vdW-DF2": 1.24, "PBE0-D3(BJ)": 1.15}, "products": {"r²SCAN+rVV10": -0.44, "r²SCAN": -0.14, "rev-vdW-DF2": -0.17, "PBE0-D3(BJ)": -0.25}}, "barrier_eV": {"r²SCAN+rVV10": 1.86, "r²SCAN": 1.85, "rev-vdW-DF2": 1.9, "PBE0-D3(BJ)": 1.88}, "r²SCAN+rVV10": {"zero-point_energies_to_add_eV": {"before the top": 0.12, "top": 0.0, "products": 0.12}, "top's_imaginary_wavenumber_with_the_rest_of_the_film_held_per_cm": 893, "bare_film": {"M's_neighbours_Å": "O 1.84, O 1.88, O 1.91, O 1.96, O 2.13", "X's_neighbours_Å": "Ga 1.81, Ga 1.84, Ga 2.08", "angles_at_X_from_M_degrees": [99, 129], "distances_Å": {"M–X": 1.84}, "Bader_charges": {"M": 1.94, "X": -1.28}, "gap_at_Γ_eV": {"r²SCAN+rVV10": 2.4, "PBE0-D3(BJ)": 4.38}}, "before the top": {"distances_Å": {"M–X": 1.86, "M–Y": 2.57, "Y–H": 1.0, "X–H": 3.17}, "Bader_charges": {"M": 1.94, "X": -1.27, "Y": -1.32, "H": 0.65}, "Y's_neighbours_Å": "H 0.99, H 1.00, Ga 2.29", "other_bonds_changed": {"made": {"Ga–O": 1}}, "gap_at_Γ_eV": {"r²SCAN+rVV10": 2.46, "PBE0-D3(BJ)": 4.44}}, "top": {"distances_Å": {"M–X": 2.06, "M–Y": 2.04, "Y–H": 1.3, "X–H": 1.16}, "Bader_charges": {"M": 1.97, "X": -1.28, "Y": -1.3, "H": 0.59}, "other_bonds_changed": {"made": {"Ga–O": 1}, "parted": {"Ga(M)–O": 1}}, "gap_at_Γ_eV": {"r²SCAN+rVV10": 2.4, "PBE0-D3(BJ)": 4.38}}, "products": {"distances_Å": {"M–X": 2.02, "M–Y": 1.93, "Y–H": 3.19, "X–H": 0.98}, "Bader_charges": {"M": 1.98, "X": -1.29, "Y": -1.3, "H": 0.62}, "Y's_neighbours_Å": "H 0.97, Ga 1.93, Ga 1.95", "other_bonds_changed": {"made": {"Ga–O(Y)": 1}}, "gap_at_Γ_eV": {"r²SCAN+rVV10": 2.44, "PBE0-D3(BJ)": 4.42}}, "atoms_about_M_at_the_top_Å": "Ga(M) 0.00 0.00 0.00; O -0.55 -0.75 -1.63; O -0.73 1.73 0.34; H(H) -0.36 -0.37 1.87; O 1.55 0.96 -0.69; O(Y) 0.90 -0.05 1.82; O(X) -0.97 -1.21 1.36; O 1.37 -1.81 -0.37; O -2.68 -0.04 -0.14; Ga 0.99 2.54 0.16; H 1.35 0.64 2.34; Ga 2.62 -0.45 -0.96; Ga 0.14 -2.12 2.61; Ga -2.90 -0.57 1.68; O -2.04 0.78 2.73; O 1.92 -2.61 2.58; O -0.36 -1.20 4.10; O 0.25 1.80 4.09; Ga -1.11 0.50 4.35; O -3.31 -2.41 2.18", "rates": {"25 °C": {"log10_prefactor_per_s": 14.8, "log10_rate_once_there_per_s": -16.6, "log10_rate_at_1_bar_per_s": -16.6, "its_range_over_the_methods": [-17.3, -16.6], "free_energy_of_reaction_eV": 0.14}, "400 °C": {"log10_prefactor_per_s": 13.9, "log10_rate_once_there_per_s": 0.0, "log10_rate_at_1_bar_per_s": -2.5, "its_range_over_the_methods": [-4.6, -2.5], "free_energy_of_reaction_eV": 0.77}, "900 °C": {"log10_prefactor_per_s": 13.7, "log10_rate_once_there_per_s": 5.7, "log10_rate_at_1_bar_per_s": 0.8, "its_range_over_the_methods": [-0.4, 0.8], "free_energy_of_reaction_eV": 1.58}}}}, {"cell": 2, "atoms_M_and_X": [23, 47], "chosen_for": "being typical", "outcome": "The path has one saddle. M and X stay bonded in the products.", "over_the_free_gas_and_the_bare_film_eV": {"before the top": {"r²SCAN+rVV10": -0.87, "r²SCAN": -0.59, "rev-vdW-DF2": -0.65, "PBE0-D3(BJ)": -0.73}, "top": {"r²SCAN+rVV10": 1.08, "r²SCAN": 1.36, "rev-vdW-DF2": 1.36, "PBE0-D3(BJ)": 1.25}, "products": {"r²SCAN+rVV10": -0.35, "r²SCAN": -0.06, "rev-vdW-DF2": -0.12, "PBE0-D3(BJ)": -0.15}}, "barrier_eV": {"r²SCAN+rVV10": 1.95, "r²SCAN": 1.94, "rev-vdW-DF2": 2.02, "PBE0-D3(BJ)": 1.98}, "r²SCAN+rVV10": {"zero-point_energies_to_add_eV": {"before the top": 0.12, "top": 0.07, "products": 0.12}, "top's_imaginary_wavenumber_with_the_rest_of_the_film_held_per_cm": 285, "bare_film": {"M's_neighbours_Å": "O 1.81, O 1.82, O 1.86, O 1.86", "X's_neighbours_Å": "Ga 1.82, Ga 1.87, Ga 1.90", "angles_at_X_from_M_degrees": [119, 133], "distances_Å": {"M–X": 1.82}, "Bader_charges": {"M": 1.94, "X": -1.31}, "gap_at_Γ_eV": {"r²SCAN+rVV10": 2.4, "PBE0-D3(BJ)": 4.38}}, "before the top": {"distances_Å": {"M–X": 1.83, "M–Y": 2.33, "Y–H": 1.0, "X–H": 2.57}, "Bader_charges": {"M": 1.97, "X": -1.3, "Y": -1.33, "H": 0.65}, "Y's_neighbours_Å": "H 0.99, H 1.00, Ga 2.33", "other_bonds_changed": {"made": {"Ga–O": 1}}, "gap_at_Γ_eV": {"r²SCAN+rVV10": 2.46, "PBE0-D3(BJ)": 4.44}}, "top": {"distances_Å": {"M–X": 1.99, "M–Y": 1.97, "Y–H": 2.29, "X–H": 0.99}, "Bader_charges": {"M": 1.97, "X": -1.33, "Y": -1.32, "H": 0.62}, "other_bonds_changed": {"made": {"Ga–O": 1, "Ga–O(Y)": 1}, "parted": {"Ga–O": 1}}, "gap_at_Γ_eV": {"r²SCAN+rVV10": 2.42, "PBE0-D3(BJ)": 4.38}}, "products": {"distances_Å": {"M–X": 1.96, "M–Y": 1.94, "Y–H": 3.62, "X–H": 0.99}, "Bader_charges": {"M": 1.98, "X": -1.31, "Y": -1.31, "H": 0.65}, "Y's_neighbours_Å": "H 0.97, Ga 1.94, Ga 1.98", "other_bonds_changed": {"made": {"Ga–O": 1, "Ga–O(Y)": 1}, "parted": {"Ga–O": 1}}, "gap_at_Γ_eV": {"r²SCAN+rVV10": 2.4, "PBE0-D3(BJ)": 4.38}}, "atoms_about_M_at_the_top_Å": "Ga(M) 0.00 0.00 0.00; O 1.75 -0.63 0.22; O -1.34 0.58 -1.21; O -0.82 -1.65 0.50; O(Y) 0.69 1.79 -0.48; H(H) -1.21 1.38 0.72; O(X) -0.86 0.93 1.53; H 1.55 2.15 -0.22; Ga -0.39 1.99 -2.10; Ga 2.46 -0.67 -1.46; O 1.20 0.04 -2.69; Ga 0.40 0.56 3.36; Ga -3.13 1.41 -0.70; O -2.29 2.78 0.39; Ga -1.44 2.72 2.13; O -0.85 -0.79 3.56; O 1.22 2.89 -2.90; O -0.07 3.92 1.78; O -1.03 3.79 -1.90; O -0.28 2.31 3.75", "rates": {"25 °C": {"log10_prefactor_per_s": 13.6, "log10_rate_once_there_per_s": -19.3, "log10_rate_at_1_bar_per_s": -19.3, "its_range_over_the_methods": [-20.5, -19.3], "free_energy_of_reaction_eV": 0.22}, "400 °C": {"log10_prefactor_per_s": 13.4, "log10_rate_once_there_per_s": -1.2, "log10_rate_at_1_bar_per_s": -3.6, "its_range_over_the_methods": [-5.8, -3.6], "free_energy_of_reaction_eV": 0.86}, "900 °C": {"log10_prefactor_per_s": 13.4, "log10_rate_once_there_per_s": 5.0, "log10_rate_at_1_bar_per_s": 0.2, "its_range_over_the_methods": [-1.1, 0.2], "free_energy_of_reaction_eV": 1.68}}}}, {"cell": 3, "atoms_M_and_X": [23, 59], "chosen_for": "a low top", "outcome": "With the bond already open, the molecule falls apart. It was let go from a structure that the potential had relaxed with the molecule held together, which is no minimum, and which r²SCAN+rVV10 at 400 eV puts about 0.7 eV under the free gas. ", "over_the_free_gas_and_the_bare_film_eV": {"products": {"r²SCAN+rVV10": -1.03, "r²SCAN": -0.76, "rev-vdW-DF2": -0.64, "PBE0-D3(BJ)": -0.87}}, "r²SCAN+rVV10": {"zero-point_energies_to_add_eV": {"products": 0.12}, "bare_film": {"M's_neighbours_Å": "O 1.80, O 1.82, O 1.89, O 1.93", "X's_neighbours_Å": "Ga 1.86, Ga 1.91, Ga 1.93", "angles_at_X_from_M_degrees": [93, 137], "distances_Å": {"M–X": 1.93}, "Bader_charges": {"M": 1.94, "X": -1.3}, "gap_at_Γ_eV": {"r²SCAN+rVV10": 2.53, "PBE0-D3(BJ)": 4.52}}, "products": {"distances_Å": {"M–X": 3.23, "M–Y": 1.93, "Y–H": 1.6, "X–H": 1.01}, "Bader_charges": {"M": 1.97, "X": -1.32, "Y": -1.32, "H": 0.66}, "Y's_neighbours_Å": "H 1.01, Ga 1.93, Ga 2.07", "other_bonds_changed": {"made": {"Ga–O": 1, "Ga(M)–O": 1, "Ga–O(Y)": 1}, "parted": {"Ga–O": 1}}, "gap_at_Γ_eV": {"r²SCAN+rVV10": 2.43, "PBE0-D3(BJ)": 4.43}}, "atoms_about_M_in_the_products_Å": "Ga(M) 0.00 0.00 0.00; O -0.31 1.79 -0.44; O 0.27 -1.88 -0.05; O -0.67 0.08 1.78; O(Y) 1.90 0.33 -0.03; O -1.44 -0.55 -1.26; H 2.15 -0.33 -0.74; H(H) 2.07 -0.14 1.49; Ga -1.07 -2.41 -1.34; O(X) 2.07 -0.50 2.43; Ga 0.37 -0.54 3.25; O 2.54 -0.99 -2.15; O 2.29 1.90 -2.21; Ga 3.24 1.80 -0.62; O 0.10 -2.44 3.03; O 3.30 -2.46 0.83; O 3.01 2.81 0.89; O 0.75 1.32 3.96; O 4.52 0.46 -0.56; Ga 3.50 -1.68 2.61; O 4.99 -0.61 2.30; O 3.51 -1.64 4.58", "rates": {"25 °C": {"free_energy_of_reaction_eV": -0.44}, "400 °C": {"free_energy_of_reaction_eV": 0.22}, "900 °C": {"free_energy_of_reaction_eV": 1.09}}}}, {"cell": 3, "atoms_M_and_X": [36, 50], "chosen_for": "being typical", "outcome": "The path has one saddle. The barrier counts from another minimum of the molecule's, which lies 0.40 eV under the path's start. The molecule rests on another atom than M, and the barrier includes its move from there, where it may split more easily. The products' lowest form is 0.26 eV under the path's own end. M and X stay bonded in the products.", "over_the_free_gas_and_the_bare_film_eV": {"before the top": {"r²SCAN+rVV10": 0.16, "r²SCAN": 0.45, "rev-vdW-DF2": 0.4, "PBE0-D3(BJ)": 0.33}, "top": {"r²SCAN+rVV10": 1.81, "r²SCAN": 2.09, "rev-vdW-DF2": 2.02, "PBE0-D3(BJ)": 1.98}, "products": {"r²SCAN+rVV10": -0.23, "r²SCAN": 0.05, "rev-vdW-DF2": 0.05, "PBE0-D3(BJ)": -0.04}}, "barrier_eV": {"r²SCAN+rVV10": 1.64, "r²SCAN": 1.64, "rev-vdW-DF2": 1.62, "PBE0-D3(BJ)": 1.65}, "r²SCAN+rVV10": {"zero-point_energies_to_add_eV": {"before the top": 0.13, "top": 0.02, "products": 0.15}, "top's_imaginary_wavenumber_with_the_rest_of_the_film_held_per_cm": 811, "bare_film": {"M's_neighbours_Å": "O 1.80, O 1.84, O 1.85, O 1.89", "X's_neighbours_Å": "Ga 1.84, Ga 1.87, Ga 2.02", "angles_at_X_from_M_degrees": [114, 114], "distances_Å": {"M–X": 1.84}, "Bader_charges": {"M": 1.93, "X": -1.3}, "gap_at_Γ_eV": {"r²SCAN+rVV10": 2.53, "PBE0-D3(BJ)": 4.52}}, "before the top": {"distances_Å": {"M–X": 1.82, "M–Y": 2.94, "Y–H": 0.98, "X–H": 4.75}, "Bader_charges": {"M": 1.93, "X": -1.3, "Y": -1.32, "H": 0.64}, "Y's_neighbours_Å": "H 0.98, H 1.04, Ga 1.90", "other_bonds_changed": {"made": {"Ga–O(Y)": 1}}, "gap_at_Γ_eV": {"r²SCAN+rVV10": 2.56, "PBE0-D3(BJ)": 4.56}}, "top": {"distances_Å": {"M–X": 1.88, "M–Y": 2.01, "Y–H": 1.14, "X–H": 1.35}, "Bader_charges": {"M": 1.96, "X": -1.29, "Y": -1.33, "H": 0.61}, "other_bonds_changed": {"made": {"Ga–O": 2}, "parted": {"Ga–O(X)": 1}}, "gap_at_Γ_eV": {"r²SCAN+rVV10": 2.48, "PBE0-D3(BJ)": 4.46}}, "products": {"distances_Å": {"M–X": 1.91, "M–Y": 1.95, "Y–H": 3.55, "X–H": 1.0}, "Bader_charges": {"M": 1.99, "X": -1.31, "Y": -1.32, "H": 0.64}, "Y's_neighbours_Å": "H 0.98, Ga 1.95, Ga 1.96", "other_bonds_changed": {"made": {"Ga–O(Y)": 1, "Ga–O": 2}, "parted": {"Ga–O(X)": 1}}, "gap_at_Γ_eV": {"r²SCAN+rVV10": 2.51, "PBE0-D3(BJ)": 4.48}}, "atoms_about_M_at_the_top_Å": "Ga(M) 0.00 0.00 0.00; O 0.05 0.17 -1.83; O 1.37 1.24 0.30; O(X) 0.27 -1.59 0.96; O -1.13 1.03 1.15; H(H) -0.88 -1.68 0.26; O(Y) -1.67 -1.07 -0.29; H -1.68 -1.19 -1.27; O 2.24 -1.18 -1.15; Ga 0.90 1.80 2.01; Ga 1.07 2.43 -1.12; Ga 1.01 -1.39 2.64; O 0.51 0.38 3.19; O 2.69 -0.43 1.95; Ga -2.68 0.51 2.05; O -1.96 -1.25 2.74; Ga -2.80 -2.28 1.47; O -2.13 -1.55 -2.92; O 1.38 -3.78 -0.44; O -2.23 -3.41 0.07; O -3.90 -0.77 1.21; Ga -4.38 -0.37 -0.50; Ga -2.55 -3.15 -1.81; Ga -0.47 -4.43 0.01; O 2.30 -2.81 2.75; Ga 2.26 -3.79 1.18; O 0.36 -4.39 1.69; O -4.28 -2.06 -1.37", "rates": {"25 °C": {"log10_prefactor_per_s": 14.6, "log10_rate_once_there_per_s": -13.2, "log10_rate_at_1_bar_per_s": -26.0, "its_range_over_the_methods": [-30.8, -26.0], "free_energy_of_reaction_eV": 0.37}, "400 °C": {"log10_prefactor_per_s": 13.9, "log10_rate_once_there_per_s": 1.6, "log10_rate_at_1_bar_per_s": -9.1, "its_range_over_the_methods": [-11.2, -9.1], "free_energy_of_reaction_eV": 1.04}, "900 °C": {"log10_prefactor_per_s": 13.7, "log10_rate_once_there_per_s": 6.7, "log10_rate_at_1_bar_per_s": -3.2, "its_range_over_the_methods": [-4.5, -3.2], "free_energy_of_reaction_eV": 1.89}}}}], "run_times": ["r²SCAN+rVV10 relaxation of the film alone, in VASP, 3 runs (105 atoms): 396 to 876 s each on 16 vCPUs (AMD EPYC, Intel Xeon).", "a search for the reaction's paths with the learned potential PET-MAD and D3(BJ), 3 runs (108 atoms): 5,909 to 6,732 s each on 8 vCPUs (AMD EPYC).", "r²SCAN+rVV10 search for the saddle and its two sides, in VASP, with the learned potential PET-MAD choosing the steps, 6 runs (108 atoms): 913 to 5,819 s each on 16 vCPUs (AMD EPYC).", "r²SCAN+rVV10 relaxation of the products, in VASP, with the learned potential PET-MAD choosing the steps, 6 runs (108 atoms): 415 to 610 s each on 16 vCPUs (AMD EPYC, Intel Xeon).", "single points in r²SCAN+rVV10, then rev-vdW-DF2, then r²SCAN, then PBE0-D3(BJ), in VASP, 20 runs (3 to 108 atoms): 158 to 4,682 s each on 16 vCPUs (AMD EPYC, Intel Xeon).", "r²SCAN+rVV10 vibrations of the reacting atoms, by finite differences, in VASP, 22 runs (105 to 108 atoms): 1,307 to 4,836 s each on 16 vCPUs (AMD EPYC, Intel Xeon).", "r²SCAN+rVV10 single points with no spin, opposed spins and as a triplet, in VASP, 11 runs (108 atoms): 1,190 to 8,721 s each on 16 vCPUs (AMD EPYC, Intel Xeon).", "r²SCAN+rVV10 relaxation of the film once the gas is taken out, in VASP, with the learned potential PET-MAD choosing the steps, 7 runs (105 atoms): 487 to 1,475 s each on 16 vCPUs (AMD EPYC, Intel Xeon).", "a search for the molecule's other poses with the learned potential PET-MAD and D3(BJ), 5 runs (108 atoms): 74 to 149 s each on 4 vCPUs (AMD EPYC).", "r²SCAN+rVV10 relaxation of the intact molecule, in VASP, with the learned potential PET-MAD choosing the steps (108 atoms): 280 s on 16 vCPUs (AMD EPYC).", "r²SCAN+rVV10 relaxation and vibrations of the free gas, in VASP (3 atoms): 507 s on 16 vCPUs (Intel Xeon)."]}